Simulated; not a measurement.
{"formula": "Cd2ZnTe2Se", "space_group": "Cmc2_1", "property": "refractive index and optical absorption", "method": {"name": "r²SCAN+rVV10 by independent particles, moved to HSE06's gap, without excitons, local fields, phonons or spin–orbit coupling", "program": "dft", "known_error": "In our tests on 54 crystals with direct gaps over 1.2 eV, it missed the refractive index measured below the gap by 3% on average, while Abbe numbers were about a quarter too high, and absorption near the edge was often only half the measured."}, "notes": ["If p, d or f levels of Te form a band edge, spin–orbit coupling mixes them, which can shrink the spread between polarisations.", "The onsets share the error of HSE06's gap. In our tests on 150 semiconductors to which it gave 1 to 4 eV, HSE06 missed the measured gap by 0.3 eV on average, and was up to about 1 eV too narrow in ionic ones.", "The remaining notes are on the crystal's structure and ground state.", "The gap in r²SCAN+rVV10 is typically 20 to 30% too narrow, by our tests.", "With spin–orbit coupling a gap in r²SCAN+rVV10 is usually too narrow, so it needn't be nearer the real one than the gap without."], "caution": "Some of these results are doubtful; see the notes after them.", "structure": {"cell": {"a": 13.283, "b": 7.594, "c": 7.158}, "sites": [["Cd", "8b", 0.1564, 0.1779, 0], ["Zn", "4a", 0, 0.3558, 0.4768], ["Te", "8b", 0.1562, 0.1794, 0.6063], ["Se", "4a", 0, 0.3562, 0.1321]], "relaxed_in": "r²SCAN+rVV10", "starting_structure": "a calculated one from the Alexandria database"}, "values": {"refractive_index_at_long_wavelengths": 2.63, "electronic_permittivity": 6.91, "refractive_index_at_589_nm": 2.93, "refractive_index_at_589_nm_by_polarisation": {"along a": 2.94, "along b": 2.92, "along c": 2.95}, "birefringence_at_long_wavelengths": 0.027, "birefringence_at_589_nm": 0.032, "abbe_number": null, "onset_of_direct_absorption_at_1_per_μm_eV": 1.84, "onset_above_band_gap_eV": 0.09, "onset_of_direct_absorption_at_10_per_μm_eV": 3.23, "direct_absorption_at_589_nm_per_μm": 3.3, "efficiency_of_an_ideal_solar_cell_0.5_μm_thick_by_direct_absorption_percent": 24.7}, "ground_state": {"method": "r²SCAN+rVV10", "program": "dft", "energy_above_hull_meV_per_atom": 30, "magnetic_order": "none"}, "notes_on_the_results": {"notes": ["Every transition is moved up by 0.43 eV, which makes the least direct gap 1.75 eV, as in HSE06. That is also its band gap.", "The transition across r²SCAN+rVV10's least direct gap, at Γ, is allowed: its Kane energy 2|p|²/m is 3.91 eV, as a mean over polarisations (12 along a, 0.00 along b and 0.00 along c). Another strong transition lies only 0.06 eV higher, and isn't counted.", "Some polarisation reaches 1 per μm at 1.78 eV, and at 1.95 eV all of them do, a spread of 0.17 eV. By axis, it is first reached at 1.78 eV along a, 1.83 eV along b and 1.95 eV along c.", "Up to 9 eV, the mean ε₂, smoothed, has peaks of 13 at 4.6 eV and 11 at 6.2 eV.", "Light of 589 nm lies above the direct gap, so the index there is the real part of a complex one, which we haven't tested and which can change fast with the wavelength. The mean index rises by 0.0567 from 656 to 486 nm, for an Abbe number of 34.1, which doesn't count, since the crystal absorbs at or near those wavelengths.", "Sunlight (AM1.5G) offers 21.1 mA/cm² above the band gap of 1.75 eV, of which a film 500 nm thick on a mirror, with no reflection at its front, absorbs 18.5. With only the radiative loss of a perfect absorber with that gap, a film's efficiency would be 24.7%.", "Spin–orbit coupling, which is left out, narrows the least direct gap by 0.23 eV, and may move the onsets by as much. The absorption at 589 nm could then be much stronger."]}, "run_times": {"this_property": ["HSE06 single point (12 atoms, 48 k-points): 49 s on 16 vCPUs (Intel Xeon 6975P-C).", "r²SCAN+rVV10 single point with independent-particle optics, 2 runs (12 atoms, 60 k-points): 54 s (1 k-point for the optics, 20 empty bands) and 12 min (64 empty bands) on 4 vCPUs (AMD EPYC).", "Together these used 64 vCPU-minutes."]}}